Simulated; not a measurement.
{"material": "amorphous In₅₉Sn₄₁ oxide", "nominal_atomic_percent": {"In": 21.81, "O": 63.03, "Sn": 15.16}, "how_its_cells_were_made": "The learned potential PET-MAD-S 1.6 cooled 6 melts of about 100 atoms (starting temperature 3400 to 4000 K) at 79 to 250 K/ps, with its pressure corrected to DFT's, to 45% of their starting temperature, and then to 300 K in a few ps. VASP, in r²SCAN+rVV10 without spin, then relaxed each glass's atoms and volume at 0 K. Springs kept the hot anions from pairing. So fast a quench leaves more disorder than a real glass has, and the composition may really crystallise or unmix.", "cell": "Number 3 of 6. One cell's values scatter about the glass's.", "atoms_in_the_cell": {"In": 22, "O": 65, "Sn": 16}, "structure": {"method": "A learned potential's quench, last relaxed in r²SCAN+rVV10 by our DFT code.", "cubic_cell_side_angstrom": 11.047, "positions_angstrom": {"In": [[3.03, 6.01, 8.87], [10.71, 2.59, 3.33], [6.25, 10.75, 5.96], [7.35, 6.4, 3.29], [2.28, 4.16, 1.31], [5.24, 3.49, 6.82], [9.17, 4.39, 1.0], [8.2, 9.07, 8.53], [0.32, 4.1, 9.28], [1.85, 3.63, 5.94], [2.42, 0.57, 3.45], [5.79, 0.38, 9.81], [7.43, 3.37, 9.29], [3.11, 0.21, 7.7], [4.71, 7.03, 5.59], [0.02, 6.66, 7.29], [1.15, 1.41, 0.44], [4.7, 1.82, 1.76], [0.07, 9.86, 1.76], [4.42, 4.34, 3.56], [9.1, 8.6, 5.31], [2.9, 7.45, 2.54]], "O": [[10.17, 1.23, 10.91], [7.99, 6.8, 5.25], [4.27, 4.42, 8.59], [0.86, 0.25, 8.15], [7.63, 6.26, 1.0], [2.23, 8.01, 0.59], [9.37, 7.75, 3.15], [3.99, 3.2, 0.31], [4.64, 6.96, 10.07], [0.51, 0.77, 2.36], [6.28, 0.66, 0.91], [2.25, 10.67, 5.79], [3.68, 7.42, 7.41], [9.97, 9.88, 9.15], [1.91, 5.28, 10.54], [5.34, 9.05, 5.0], [3.31, 2.26, 7.32], [2.81, 7.47, 4.66], [6.53, 7.79, 8.32], [7.93, 9.78, 6.59], [9.67, 5.07, 6.91], [10.26, 5.37, 10.59], [3.67, 0.75, 9.72], [3.52, 5.54, 2.13], [2.86, 9.42, 9.1], [6.04, 3.08, 2.99], [1.12, 1.75, 4.71], [1.4, 5.1, 7.7], [1.15, 10.3, 10.89], [0.34, 2.65, 6.96], [1.62, 2.61, 9.87], [9.14, 7.49, 7.54], [4.52, 0.43, 3.49], [1.57, 9.38, 3.19], [0.76, 7.36, 9.3], [6.86, 8.41, 2.48], [10.69, 10.05, 5.14], [5.09, 9.56, 10.43], [7.5, 3.68, 7.18], [3.04, 2.78, 2.86], [0.43, 4.38, 4.4], [3.72, 4.34, 5.5], [0.87, 6.26, 2.15], [5.71, 2.29, 8.91], [7.91, 0.48, 9.69], [7.69, 8.47, 10.53], [5.88, 5.59, 6.6], [4.17, 9.05, 1.96], [5.13, 10.41, 7.74], [0.26, 3.39, 1.43], [7.15, 10.97, 3.94], [5.43, 6.15, 3.83], [7.87, 3.02, 0.2], [10.39, 8.2, 0.66], [0.93, 8.59, 7.11], [3.0, 0.49, 1.24], [9.08, 2.59, 4.84], [7.53, 5.45, 9.19], [9.58, 2.93, 8.87], [8.74, 1.98, 2.47], [6.18, 1.82, 5.7], [9.03, 4.98, 2.98], [9.01, 10.31, 1.52], [11.01, 7.27, 5.17], [9.46, 0.97, 7.02]], "Sn": [[0.84, 9.35, 9.0], [8.3, 1.02, 0.75], [5.59, 9.8, 3.14], [10.62, 6.04, 3.64], [7.35, 1.94, 4.0], [0.64, 6.76, 0.17], [4.71, 8.58, 8.66], [7.77, 5.95, 7.11], [9.85, 0.84, 9.0], [6.6, 6.78, 10.31], [0.31, 0.62, 6.19], [9.4, 3.09, 6.74], [8.49, 8.37, 1.32], [1.42, 8.85, 5.18], [3.22, 9.79, 0.22], [3.66, 2.74, 9.43]]}}, "density": {"method": "The volume that VASP's r²SCAN+rVV10 gave after the learned potential's quench.", "known_error": "It was 4% from the measured density (root mean square) in 45 oxide glasses and dense films.", "g_per_cm3": 6.73}, "thermal_conductivity": {"method": "Calculated by the harmonic theory of Allen and Feldman, in r²SCAN+rVV10 without spin, by our plane-wave PAW DFT code. That relaxed the cell's atoms again at its volume, to 0.003 eV/Å, and found its force constants by perturbation theory, at 500 eV and Γ. They were interpolated to 4×4×4 wavevectors, with the long-ranged forces of the Born charges. A mode's diffusivity sums its couplings to the others by the heat flux, and we gave that sum's delta function a Gaussian's standard deviation of 1 meV, which is four spacings of the lower half of the modes. The modes have Bose–Einstein statistics, and the structure is frozen at every temperature. Anharmonicity, the long free paths of sound waves, any electrons' heat and a film's interfaces are left out.", "known_error": "It usually reads low, and it failed its check on films. For about 55 bulk oxide glasses at room temperature, it gave a median 0.8 of the measured value, and 0.65 to 1.1 for eight in ten. About a quarter of those were measured as diffusivities, which we multiplied by our own heat capacities. For 19 oxide and nitride films the median was 0.8 too, but that range was 0.5 to 1.6, and it predicted the changes between one laboratory's films no better than assuming none. In–Zn and In–Ga–Zn oxides read 0.45 to 0.75, and no oxide of Hf or Zr could be checked. Other temperatures are nearly unchecked, and the cold values can be much lower still, as Si₃N₄'s was at 100 K.", "at_300_k_w_per_m_k": 0.785, "along_x_y_and_z_at_300_k_w_per_m_k": [0.75, 0.796, 0.809], "by_temperature_w_per_m_k": {"100 K": 0.435, "150 K": 0.574, "200 K": 0.671, "250 K": 0.739, "300 K": 0.785, "400 K": 0.842, "500 K": 0.873, "600 K": 0.891}}, "dielectric_response": {"method": "Perturbation theory in r²SCAN+rVV10 by our DFT code, on a shifted 2×2×2 mesh, with the ions' part from the harmonic modes at Γ. One soft mode can dominate that part in a cell.", "known_error": "These weren't themselves checked against measurements. In 356 oxide cells both constants were a median 2% above those of a method in VASP, whose static constant erred by about 25% against measured oxides. That one was 1.6 to 1.8 times too high for five of nine films with much La or Zr, and only 0.4 to 0.6 of the four highest measured constants, those of Nb₂O₅, SrTa₂O₆, LaLuO₃ and a bismuth borate.", "electronic_dielectric_constant": 4.38, "static_dielectric_constant": 15.6, "mean_born_charges_e": {"In": 3.34, "O": -2.12, "Sn": 4.02}}, "notes_on_the_results": {"remarks": ["3 of the 6 melts showed Bragg peaks at first, and ended amorphous only when cooled again, faster."]}, "run_times": ["r²SCAN+rVV10 relaxation, perturbation theory with a field and Allen–Feldman sums in our DFT code (103 atoms): 726 s on 16 vCPUs (AMD EPYC)."]}